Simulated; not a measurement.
{"formula": "Bi2WO6", "space_group": "Pca2_1", "property": "point defect", "of": {"defect": "Cr on W's site"}, "method": {"name": "DD-RSH-CAM supercell at one k-point, with the atoms held where r²SCAN left them after a search in PBEsol, and corrected for its size", "program": "VASP 6.6.1, with our DFT code for the band gap and the permittivities, and pydefect 0.10.1 for the correction", "known_error": "Only four levels of V to Ni in semiconductors were checked, which were 0.5 eV from measured ones on average and up to 1.2."}, "notes": ["Charges from +2 to −4 were calculated, in a supercell of 144 atoms whose images lie 11.0 Å apart. There, at one mean-value k-point, away from Γ, VASP relaxed 36 defect structures with PBEsol, and then, with r²SCAN, the best at each charge that the defect held. A relaxation stops, often at its first step in the second functional, once it is predicted to gain under 4 meV more in the first or 8 meV in the second, and that gain is counted. One that runs out of steps may have up to 50 meV left. The size correction (after Kumagai and Oba) uses a static permittivity of 34 to 49 by axis.", "An electron that might trap itself beside it wasn't sought. Only the nearest neighbours are listed, so longer bonds may be left out."], "caution": "Some of these results are doubtful; see the notes after them.", "values": {"host_band_gap_eV": 3.95, "stable_charges": null, "transition_levels": [{"charges": "+1/-3", "above_valence_band_eV": null, "below_conduction_band_eV": null}, {"charges": "-3/-4", "above_valence_band_eV": 3.41, "below_conduction_band_eV": 0.55}]}, "structure": {"cell": {"a": 5.48, "b": 16.569, "c": 5.5}, "sites": [["Bi", "4a", 0.0228, 0.0768, 0], ["Bi", "4a", 0.0242, 0.5768, 0.4917], ["W", "4a", -0.0042, 0.7503, 0.0297], ["O", "4a", 0.0701, 0.1422, 0.6092], ["O", "4a", 0.0755, 0.643, 0.0977], ["O", "4a", 0.2149, 0.7694, 0.7952], ["O", "4a", 0.2283, 0.2688, 0.8498], ["O", "4a", 0.2356, 1.0003, 0.2863], ["O", "4a", 0.2352, 0.5005, 0.7766]], "relaxed_in": "r²SCAN", "starting_structure": "a measured one from the Crystallography Open Database"}, "ground_state": {"method": "r²SCAN", "program": "our DFT code", "energy_above_hull_meV_per_atom": 0, "magnetic_order": "none"}, "notes_on_the_results": {"notes": ["VASP then ran DD-RSH-CAM on eight of the defect's structures and on the perfect cell, with the atoms held. Those are the states that were stable in r²SCAN or might become so, with any other spin that lay lowest in PBEsol but that neither of the two could hold, and the hybrid hasn't tested any other charge. The valence-band top is the perfect cell's highest level, moved by r²SCAN's step from its k-point to the true top, and the gap of 4.0 eV is DD-RSH-CAM's by our DFT code. These values leave out spin–orbit coupling, which narrows the ground state's gap by 0.03 eV. DD-RSH-CAM's share of exact exchange falls from 100% at short range to 18% at long range, which is the inverse of the crystal's electronic permittivity, and is half way between at 0.4 Å. Where a band edge is made of d levels whose shell isn't full, DD-RSH-CAM's gap can be far too wide: by 1 to 3 eV in the monoxides from MnO to NiO (Liu et al., 2020, J. Phys.: Condens. Matter 32, 015502). In our tests it is 0.7 eV too wide in TiO₂, whose shell is empty, and in LiCoO₂, whose cobalt has no moment, it is 6.5 eV where HSE06 gives 4.2.", "The study in r²SCAN has these doubts. A hole traps itself beside it by 0.43 eV, and in the perfect crystal by 0.32 eV, so the defect hardly binds it, and the energy and levels at a charge of +1 aren't counted. The hybrid ran only on its structures, so a level beside a charge of +1 isn't settled here either.", "As the Fermi level rises through the gap, the defect's charge seems to go from +1 to −3, then −4. (+1/−3) isn't settled, and came out 1.35 eV above the valence-band top and 2.60 eV below the conduction-band bottom. It takes more than one electron at once (negative U), and there the charge 0 lies 0.37 eV higher, −1 lies 0.19 eV higher and −2 lies 0.06 eV higher. (−3/−4) lies 3.41 eV above the valence-band top and 0.55 eV below the conduction-band bottom.", "Counting from the valence-band top, the study from r²SCAN's energies, in HSE06's gap of 3.4 eV, has (+1/0) at 0.43 eV; (0/−1) at 1.90 eV; (−1/−2) at 2.02 eV; (−2/−3) at 2.12 eV; (−3/−4) at 3.11 eV. That puts (+1/0) 2.93 eV, (0/−1) 1.46 eV, (−1/−2) 1.34 eV, (−2/−3) 1.24 eV and (−3/−4) 0.24 eV below HSE06's conduction-band bottom. That study's energy at a charge of +1 isn't plain r²SCAN's, whose self-interaction tends to spread a carrier. The trapped hole's energy is taken from its orbital, as calculated in the same structure without that carrier. Not all of that study's levels are settled.", "At a charge of +1, with one unpaired electron and 60% of the atoms' spin on one Cr, it has 6 O at 1.70 to 2.04 Å, where W had 6 O at 1.79 to 2.18 Å, and lies 0.3 Å off the site, and one O atom has moved 0.9 Å off its site, and two O have formed a bond of 1.47 Å. At a charge of −3, with three unpaired electrons and 96% of the atoms' spin on one Cr, it has 6 O at 1.96 to 2.04 Å, where W had 6 O at 1.79 to 2.18 Å. At a charge of −4, with four unpaired electrons and 67% of the atoms' spin on one Cr, it has 6 O at 1.96 to 2.04 Å, where W had 6 O at 1.79 to 2.18 Å.", "At a charge of +1, DD-RSH-CAM leaves a force of 2.9 eV/Å, net of any in the perfect cell, on an atom, so that state might gain up to some tenths of an eV by relaxing. With self-interaction taken out, the study in r²SCAN traps a hole 0.43 eV from the valence-band top, at a charge of +1. Methods can differ by half an eV or more on such a carrier, even on one structure.", "At a charge of −2 and −4 at least one starting structure didn't settle, or rearranged the whole cell, and is left out. Where Cr has a partly filled d or f shell, its levels are less sure, since its structures and spins come from semilocal functionals, and a hybrid too can misplace such a shell.", "The remaining notes are on the crystal's structure and ground state.", "Without spin–orbit coupling, a wide gap in r²SCAN of an oxide of Bi is typically within about 10% of the measured edge of absorption."]}, "run_times": {"this_property": ["Our DFT code, r²SCAN DFPT permittivity and Born charges with their ground state (36 atoms, 32 k-points, further k-points of its own for the field's response): 5 s on one H100 GPU.", "Our DFT code, RPA@r²SCAN dielectric matrix at one q-point with its ground state (36 atoms, 2 k-points, 2,083 empty bands, 150 eV screening cutoff): 2.1 min on 16 vCPUs (AMD EPYC).", "Our DFT code, DD-RSH-CAM single point (36 atoms, 18 k-points): 3.0 min on 16 vCPUs (AMD EPYC).", "Our DFT code, DD-RSH-CAM's screened stand-in single point with band energies (36 atoms, 18 k-points, bands at 1 k-point): 4.3 min on 16 vCPUs (AMD EPYC).", "Our DFT code, r²SCAN single point (36 atoms, 18 k-points): 54 s on 4 vCPUs (Intel Xeon Platinum 8488C).", "Our DFT code, HSE06 single point with band energies (36 atoms, 18 k-points, bands at 1 k-point): 3.6 min on 16 vCPUs (AMD EPYC).", "Our DFT code, r²SCAN single point with band energies (36 atoms, 36 k-points, bands at 4 k-points): 41 s on 4 vCPUs (AMD EPYC).", "Our DFT code, r²SCAN DFPT Γ-point phonons, permittivity and Born charges with their ground state (36 atoms, 32 k-points, further k-points of its own for the field's response): 10 s on one H100 GPU.", "pydefect, finite-size charge corrections, 49 runs: 2 to 18 s each on 4 vCPUs, summing to 2.8 min.", "Its runs, timed or not, include those on the perfect crystal, and the semilocal search for the defect's structures."]}}